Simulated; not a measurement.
{"what": "The passage of one Sc atom through graphene with a Stone–Wales defect.", "series": ["Metals through graphene with a Stone–Wales defect (the metal changes)", "Sc through openings in graphene (the opening changes)", "Sc through sheets with a Stone–Wales defect (the sheet changes)"], "method": "Plane-wave PAW DFT in our DFT code, with a smooth cutoff about 390 eV, Gaussian smearing of 0.05 eV, a dipole correction and a search for lower electronic states at each minimum and top. Structures, and every value that names no other method, are from r²SCAN+rVV10 on a shifted 2×2 k-mesh, at its own lattice constant. The values of HSE06+rVV10, rev-vdW-DF2, RPBE are single points at those structures, and not their own minima or saddles. HSE06's rVV10 has our DFT code's own fitted damping. RPBE has no dispersion. Each value under energies includes the change that r²SCAN+rVV10 gave on a shifted 4×4 k-mesh. The periodic cell is neutral, with one guest, and the sheet free-standing, with no substrate, metal film or field. Energies are static, with no zero-point or thermal terms, and with collinear spin and no spin–orbit coupling.", "search": "The learned potential PET-MAD-S 1.6 proposed the structures: it dropped the atom on up to ten spots of each face (or of one, where they're alike) and put it at 16 random places in the sheet, all within 2.5 Å of the defect's middle, and relaxed 14 ways through, of which 1 had its minima relaxed in DFT. The minima and tops given here were then relaxed in r²SCAN+rVV10, with every atom free and the cell fixed, the tops by a climbing elastic band. The atom was also dropped into the widest channel in r²SCAN+rVV10 itself. The path is the lowest over all those hops, which may be joined through copies by symmetry. Hops that looked far lower than the highest weren't climbed. No path was tried on which the atom stays behind in place of one of the sheet's, so a lower route may exist.", "lab_check": "The barriers are unchecked, as we found no measured one for a metal's passage through a known opening. Against related measurements, mostly on supported sheets or bulk crystals, r²SCAN+rVV10 missed two of our marks. Taking a top under the free atom's energy plus 0.3 eV as passable, it gave 4 of 5 reported outcomes (3 of them inferred with DFT's help), but not the only one that was blocked, Au at bilayer silica. For K on graphene it gave a binding 46% (0.46 eV) stronger, and a height just over 7% lower, than those on graphite, against marks of 25% and 7%. It met our marks on 6 bond lengths in graphene's holes (1.2% off on average; 4 are EXAFS fits of N-doped carbon powders) and on adatoms' sites and magnetism (5 of 6 right, but not Co's site).", "known_errors": "The search can miss a lower path or minimum. A second one, with other random starts and twice the effort, moved 5 of 58 random cases' barriers by over 0.1 eV: one down by 0.4 eV (53%), and four up by 8 to 14%. Another learned potential led DFT to a barrier over 0.1 eV lower in 2 of 27 (by 4 to 5%), and to such a deeper minimum in 1 of 28 (by 7% of its binding). Cells about twice as large moved 10 barriers by 0.05 eV on average (1.5% of their mean, but 45% of the smallest), and their binding energies by up to 7%, though the cases that depend most on the k-mesh weren't among them. In 4 cases VASP, on the same structures, differed by up to 0.02 eV in the barrier (at most 8%) and up to 0.13 eV in the binding energy (29% of that one).", "definitions": "A minimum counts if the guest has pulled none of the sheet's atoms from its place and lies within 3.3 Å of the defect's axis, or else only where no other was found. A landing is the lowest such one that an atom dropped from that side relaxed into, which can lie within the sheet, or at which the proposed paths stopped at over 0.5 Å from the middle on that side, if the way from there has the same top. A barrier is the path's top over that landing, so it leaves out the energy to get away again afterwards. The binding energy is the free atom's and the empty sheet's, less that of the deepest minimum that counts, which needn't lie on the path. A height is over the sheet's middle plane, as that lies about the atom. The solid metal is hcp Sc.", "empty_sheet": {"cell": "C72", "unstrained_lattice_constant_A": 2.455, "faces_are_alike": true, "widest_straight_channel_radius_to_the_nuclei_A": 1.5, "buckling_A": 1.22, "cell_moment_muB": {"r²SCAN+rVV10": 0.0, "HSE06+rVV10": 0.0, "rev-vdW-DF2": 0.0, "RPBE": 0.0}, "work_function_of_the_upper_face_eV": 4.31, "about": "This is the lowest form that was found from starts near the plain cut. One whose atoms have hopped to other sites could be lower.", "largest_move_as_the_opening_relaxed_A": 0.65}, "free_atom_moment_muB": {"r²SCAN+rVV10": 1.0, "HSE06+rVV10": 1.0, "rev-vdW-DF2": 1.0, "RPBE": 1.0}, "energies": {"barrier_from_above_eV": {"r²SCAN+rVV10": 4.5, "HSE06+rVV10": 4.81, "rev-vdW-DF2": 4.58, "RPBE": 4.48}, "binding_energy_eV": {"r²SCAN+rVV10": 3.16, "HSE06+rVV10": 2.89, "rev-vdW-DF2": 3.17, "RPBE": 2.51}, "top_over_the_free_atom_eV": {"r²SCAN+rVV10": 1.34, "HSE06+rVV10": 1.92, "rev-vdW-DF2": 1.41, "RPBE": 1.97}, "deepest_minimum_over_the_solid_metal_eV": {"r²SCAN+rVV10": 1.04}, "top_over_the_solid_metal_eV": {"r²SCAN+rVV10": 5.54}, "deepest_minimum_over_an_adatom_on_the_perfect_sheet_eV": {"r²SCAN+rVV10": -1.6, "HSE06+rVV10": -1.69, "rev-vdW-DF2": -1.63, "RPBE": -1.65}, "top_over_an_adatom_on_the_perfect_sheet_eV": {"r²SCAN+rVV10": 2.9, "HSE06+rVV10": 3.12, "rev-vdW-DF2": 2.95, "RPBE": 2.83}}, "agreement": {"barrier_from_above": "The 4 functionals span 0.33 eV (7% of r²SCAN+rVV10's value), and agree on the sign.", "binding_energy": "The 4 functionals span 0.66 eV (21% of r²SCAN+rVV10's value), and agree on the sign.", "top_over_the_free_atom": "The 4 functionals span 0.63 eV (47% of r²SCAN+rVV10's value), and agree on the sign."}, "rates": {"about": "log₁₀ of the passages a second of an atom at the upper landing, by Arrhenius's law with an assumed, and not calculated, attempt frequency of 10¹³ per second. It leaves out getting away on the far side, and the atom's leaving by easier ways.", "at_100_C": {"r²SCAN+rVV10": -47.8, "HSE06+rVV10": -52.0, "rev-vdW-DF2": -48.9, "RPBE": -47.5, "spread_in_decades": 4.5}, "at_400_C": {"r²SCAN+rVV10": -20.7, "HSE06+rVV10": -23.0, "rev-vdW-DF2": -21.3, "RPBE": -20.5, "spread_in_decades": 2.5}}, "landing_from_above": {"height_A": 1.65, "nearest_neighbours_A": {"C": [2.15, 2.15, 2.42, 2.42, 2.43, 2.43]}, "guest_hirshfeld_moment_muB": 0.5, "guest_bader_charge_e": 1.44, "largest_move_of_a_sheet_atom_A": 1.04, "cell_moment_muB": {"r²SCAN+rVV10": 1.0, "HSE06+rVV10": 1.0, "rev-vdW-DF2": 1.0, "RPBE": 1.0}, "work_function_of_the_upper_face_eV": 3.43}, "top_of_the_path": {"height_A": -0.36, "nearest_neighbours_A": {"C": [2.01, 2.01, 2.17, 2.17, 2.36, 2.36]}, "guest_hirshfeld_moment_muB": 0.05, "guest_bader_charge_e": 1.76, "sheet_bonds_opened": ["C–C from 1.47 to 3.60 Å", "C–C from 1.47 to 3.61 Å"], "largest_move_of_a_sheet_atom_A": 2.85, "cell_moment_muB": {"r²SCAN+rVV10": 1.0, "HSE06+rVV10": 1.0, "rev-vdW-DF2": 1.0, "RPBE": 1.0}, "work_function_of_the_upper_face_eV": 4.38, "energy_of_bending_the_sheet_alone_eV": 8.5}, "path": {"about": "From above to below, in r²SCAN+rVV10, without the finer mesh. Energies count from the landing from above, and the images' include the smearing's entropy.", "steps": [{"minimum_eV": 0.0, "height_A": 1.65, "nearest_neighbours_A": {"C": [2.15, 2.15, 2.42, 2.42, 2.43, 2.43]}}, {"hop": "climbed", "top_eV": 3.14, "images_height_A": [1.65, 1.6, 1.38, 1.22, 1.16], "images_eV": [0.0, 0.2, 3.14, 2.78, 2.71], "images_cell_moment_muB": [1.0, 1.0, 1.0, 1.0, 1.0]}, {"minimum_eV": 2.71, "height_A": 1.16, "nearest_neighbours_A": {"C": [2.1, 2.1, 2.31, 2.32, 2.36, 2.36]}}, {"hop": "climbed", "top_eV": 4.53, "images_height_A": [1.16, 0.95, -0.36, -1.18, -1.51, -1.52], "images_eV": [2.71, 2.96, 4.53, 3.53, 2.41, 2.25], "images_cell_moment_muB": [1.0, 1.0, 1.0, 1.0, 1.0, 1.0]}, {"minimum_eV": 2.25, "height_A": -1.52, "nearest_neighbours_A": {"C": [2.06, 2.11, 2.18, 2.25]}}, {"hop": "climbed", "top_eV": 2.45, "images_height_A": [-1.52, -1.56, -1.79, -1.79, -1.76, -1.66, -1.56, -1.65], "images_eV": [2.25, 2.45, 0.66, 0.73, 0.57, 0.42, 0.47, 0.0], "images_cell_moment_muB": [1.0, 1.0, 1.0, 1.0, 1.0, 1.0, 1.0, 1.0], "its_dips_relaxed": [{"minimum_eV": 0.42, "height_A": -1.69, "nearest_neighbours_A": {"C": [2.27, 2.29, 2.35, 2.35, 2.38, 2.49, 2.53]}}, {"minimum_eV": 0.42, "height_A": -1.68, "nearest_neighbours_A": {"C": [2.26, 2.29, 2.35, 2.35, 2.37, 2.49, 2.53]}}]}, {"minimum_eV": 0.0, "height_A": -1.65, "nearest_neighbours_A": {"C": [2.15, 2.15, 2.42, 2.42, 2.43, 2.43]}}], "crosses_this_far_from_the_axis_A": 0.3}, "structures": {"about": "Cartesian positions in Å, from r²SCAN+rVV10, of the guest and of 24 of the sheet's atoms about its way.", "cell": [[14.728, 0.0, 0.0], [-7.364, 12.755, 0.0], [0.0, 0.0, 14.0]], "empty": ["C -0.31 -0.54 -0.22", "C 0.31 0.54 0.22", "C -1.68 2.41 0.21", "C -0.36 1.84 0.38", "C -1.77 3.87 0.25", "C 1.77 -3.87 -0.25", "C 0.36 -1.84 -0.38", "C 1.68 -2.41 -0.21", "C 1.77 0.61 0.38", "C 2.93 -0.25 0.21", "C 0.72 2.67 0.61", "C 1.95 1.96 0.61", "C 0.66 4.04 0.56", "C 2.92 -1.69 0.00", "C 4.24 0.40 0.25", "C 3.17 2.60 0.56", "C -4.24 -0.40 -0.25", "C -3.17 -2.60 -0.55", "C -2.93 0.25 -0.21", "C -1.77 -0.61 -0.38", "C -2.92 1.69 0.00", "C -0.66 -4.04 -0.55", "C -1.95 -1.96 -0.61", "C -0.72 -2.67 -0.61"], "landing_from_above": ["Sc -0.02 -0.03 1.19", "C -0.35 -0.60 -0.85", "C 0.36 0.62 -0.82", "C -1.71 2.44 -0.34", "C -0.35 1.82 -0.33", "C -1.77 3.86 -0.13", "C 1.78 -3.86 -0.18", "C 0.36 -1.82 -0.40", "C 1.71 -2.43 -0.38", "C 1.75 0.61 -0.33", "C 2.96 -0.26 -0.34", "C 0.70 2.61 0.19", "C 1.91 1.91 0.19", "C 0.63 3.99 0.35", "C 2.95 -1.70 -0.40", "C 4.23 0.39 -0.13", "C 3.14 2.54 0.35", "C -4.23 -0.39 -0.18", "C -3.14 -2.55 0.25", "C -2.96 0.27 -0.38", "C -1.75 -0.60 -0.40", "C -2.95 1.71 -0.40", "C -0.64 -3.99 0.25", "C -1.92 -1.92 0.08", "C -0.70 -2.62 0.08"], "top_of_the_path": ["Sc -0.24 0.14 -1.06", "C 0.91 -1.28 -2.25", "C 1.56 -0.15 -2.25", "C -1.87 2.55 -0.02", "C -0.64 1.96 -0.33", "C -1.88 3.95 0.14", "C 1.81 -3.90 -0.09", "C 0.59 -2.07 -1.08", "C 1.83 -2.55 -0.50", "C 2.09 0.52 -1.08", "C 3.12 -0.31 -0.50", "C 0.60 2.60 -0.37", "C 1.88 1.87 -0.57", "C 0.60 3.98 -0.03", "C 3.04 -1.76 -0.40", "C 4.28 0.38 -0.09", "C 3.05 2.52 -0.10", "C -4.36 -0.35 0.14", "C -3.14 -2.51 -0.03", "C -3.14 0.34 -0.02", "C -2.02 -0.42 -0.33", "C -3.09 1.79 0.08", "C -0.66 -3.91 -0.10", "C -1.95 -1.82 -0.37", "C -0.68 -2.57 -0.57"]}, "run_times": ["relaxation with r²SCAN+rVV10 in our DFT code (2 atoms): 4 s on 8 vCPUs (AMD EPYC).", "starting structures, relaxed by the learned potential PET-MAD-S 1.6 (72 atoms): 119 s on 4 vCPUs (AMD EPYC).", "r²SCAN+rVV10 relaxations in our DFT code, with searches for lower electronic states, 14 runs (72 to 73 atoms): 77 to 680 s each on 16 vCPUs (AMD EPYC, AMD EPYC 9755, Intel Xeon).", "a search for resting places and paths, by the learned potential PET-MAD-S 1.6 (73 atoms): 1,323 s on 8 vCPUs (AMD EPYC).", "r²SCAN+rVV10 climbing elastic band in our DFT code, with a search for lower electronic states at its top, 3 runs (73 atoms): 918 to 2,134 s each on 16 vCPUs (Intel Xeon).", "single points in our DFT code, with searches for lower electronic states, by r²SCAN+rVV10, rev-vdW-DF2, RPBE, 4 runs (1 to 73 atoms): 55 to 373 s each on 16 vCPUs (AMD EPYC, Intel Xeon).", "HSE06+rVV10 single point in our DFT code, started from r²SCAN+rVV10's, with searches for lower electronic states, 2 runs (73 atoms): 21 to 28 s each on one H100.", "single points in our DFT code, with searches for lower electronic states, by r²SCAN+rVV10 (72 atoms): 185 s on 16 vCPUs (Intel Xeon).", "HSE06+rVV10 single point in our DFT code, started from r²SCAN+rVV10's, with searches for lower electronic states, 2 runs (1 to 72 atoms): 20 to 31 s each on one H200.", "r²SCAN+rVV10 relaxation of the solid metal in our DFT code (2 atoms): 44 s on 8 vCPUs (AMD EPYC)."]}